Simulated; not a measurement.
{"formula": "C5H4N2O2", "space_group": "Pnma", "property": "Bader charges", "method": {"name": "r²SCAN+rVV10, with Bader's analysis of the density", "program": "our DFT code", "known_error": "In our tests on over 100 crystals, our DFT code's and VASP's mean charges of an element differed by 0.01 e in the median, and by about 0.3 e at most, in perchlorates, where our DFT code's match a calculation with all the electrons."}, "notes": ["Sites are numbered by element in the order of the structure's list, and are given only where an element's atoms differ by 0.05 e or more.", "A Bader charge is not an oxidation state: in a salt it's usually smaller, and in an alloy it also counts how the atoms share the space.", "Our own script averages the atoms' charges, and gives any maximum of the density on a bond between two like atoms of a non-metal or metalloid to those atoms.", "The remaining notes are on the crystal's structure and ground state.", "In a crystal of molecules, the gap in r²SCAN+rVV10 was typically 35 to 45% narrower than by G₀W₀ in our tests."], "values": {"mean_charges_e": {"C": 0.8, "H": 0.27, "O": -1.24, "N": -1.28}, "charges_of_unlike_sites_e": {"C1": 1.71, "C2": 0.53, "C3": 0.56, "C4": 0.59, "C5": 0.58, "H1": 0.64, "H2": 0.17, "H3": 0.15, "H4": 0.11, "N1": -1.32, "N2": -1.25}, "mean_basin_volumes_Å3": {"C": 8.1, "H": 4.7, "O": 17.0, "N": 15.0}}, "structure": {"cell": {"a": 11.278, "b": 6.087, "c": 7.264}, "sites": [["C", "4c", 0.0343, 0.25, 0.1467], ["C", "4c", 0.2304, 0.25, 0.6796], ["C", "4c", 0.3127, 0.25, 0.3921], ["C", "4c", 0.3439, 0.25, 0.756], ["C", "4c", 0.4251, 0.25, 0.4703], ["H", "4c", 0.091, 0.25, 0.3963], ["H", "4c", 0.1514, 0.25, 0.765], ["H", "4c", 0.2986, 0.25, 0.2447], ["H", "4c", 0.3558, 0.25, 0.9043], ["O", "4c", 0.0114, 0.25, 0.3243], ["O", "4c", 0.1335, 0.25, 0.0798], ["N", "4c", 0.2159, 0.25, 0.4974], ["N", "4c", 0.4409, 0.25, 0.6524]], "relaxed_in": "r²SCAN+rVV10", "starting_structure": "a measured one from the Crystallography Open Database"}, "ground_state": {"method": "r²SCAN+rVV10", "program": "our DFT code", "energy_above_hull_meV_per_atom": 244, "magnetic_order": "none"}, "notes_on_the_results": {"notes": ["The remaining notes are on the crystal's structure and ground state.", "Its volume ends 5% smaller than in the measured structure from which it began. The calculation leaves out thermal and zero-point expansion.", "Another structure of this formula, a measured one (COD 2237770) in space group P2_1/m, made of separate C₅H₄O₂N₂ molecules whose atoms are bonded differently, lies 15 meV per atom below the crystal."]}, "run_times": {"this_property": ["Our DFT code, r²SCAN+rVV10 single point with Bader charges (52 atoms, 90 k-points): 32 s on 16 vCPUs (Intel Xeon)."]}}